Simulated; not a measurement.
{"formula": "PbFe2(AsO4)2(OH)2", "space_group": "C2/m", "property": "orbital make-up of the electronic states", "method": {"name": "r²SCAN+U (U = 2.5 eV on Fe), with Löwdin's projections of the states", "program": "our DFT code", "known_error": "In our tests on eleven compounds of Cr to Ni, VASP's U, which acts on other orbitals than our DFT code's, gave the d states 1 to 9 points more of the valence edge, in one made the lowest empty state another band's, and moved the d states' centre up by up to 0.4 eV and the anion's p down by up to 0.6 in the five where those were compared, while another choice of orbitals often changes a share by 10 to 60% of itself."}, "notes": ["Our DFT code projects the states on free atoms' orbitals, made orthogonal by Löwdin's method, and our own script averages over energy, so counts and shares are approximate.", "A shell's centre is the mean energy of the middle 80% of its filled states, over all its element's atoms, and its marks are the means around their 10% and 90% points. Its count includes its share of the bonds, so a formally empty shell has one too.", "What a shell has below the lowest energy that is counted, as in the 2s bands of N, O and F, is left out, so its count can be short.", "Energies are from the valence-band top, and states are counted down to −12 eV, or −17 for Pb 6s and As 4s. A shell may have gaps between its marks, so its centre is a mean and needn't be a level. Weight in a distant band can pull a mark far out, and the centre too.", "The U lowers the filled states of the shell that it acts on and raises the empty ones, so these figures depend on its size.", "The shares of the highest filled and the lowest empty state are means over any states that are degenerate with them. Those within 0.3 eV can differ, since a flatter band nearby can outweigh that state.", "The rest of the states lies in shells that aren't named, such as most elements' outer s, or in no orbital, as between the atoms. Most metals' empty p shells aren't projected on, so their neighbours' counts and shares take in part of that weight.", "These states are calculated without spin–orbit coupling, which would split Pb 6p.", "The remaining notes are on the crystal's structure and ground state.", "In our tests on oxides, the gap in r²SCAN with a U missed measured ones by 0.5 eV on average, and was about as often too wide as too narrow.", "r²SCAN+U can choose the wrong magnetic order, or give one to a crystal that really has none."], "structure": {"cell": {"a": 9.109, "b": 6.23, "c": 7.624, "beta": 114.01}, "sites": [["Pb", "2a", 0, 0, 0], ["Fe", "4f", 0.25, 0.25, 0.5], ["H", "4i", 0.2156, 0, 0.7383], ["As", "4i", 0.4194, 0, 0.2155], ["O", "4i", 0.1776, 0, 0.5983], ["O", "4i", 0.283, 0, 0.991], ["O", "4i", 0.3121, 0, 0.3591], ["O", "8j", 0.0353, 0.2761, 0.269]], "relaxed_in": "r²SCAN+U (U = 2.5 eV on Fe)", "starting_structure": "a measured one from the Crystallography Open Database"}, "values": {"filled_shells": {"Pb 6s": {"electrons_per_atom": 1.9, "centre_eV": -5.16, "lower_mark_eV": -7.3, "upper_mark_eV": -0.4}, "Pb 6p": {"electrons_per_atom": 0.8, "centre_eV": -3.32, "lower_mark_eV": -6.1, "upper_mark_eV": -1.9}, "Fe 3d": {"electrons_per_atom": 5.6, "centre_eV": -6.04, "lower_mark_eV": -7.5, "upper_mark_eV": -2.2}, "H 1s": {"electrons_per_atom": 0.3, "centre_eV": -6.24, "lower_mark_eV": -8.0, "upper_mark_eV": -4.1}, "As 4s": {"electrons_per_atom": 0.5, "centre_eV": -9.0, "lower_mark_eV": -9.5, "upper_mark_eV": -6.3}, "As 4p": {"electrons_per_atom": 1.2, "centre_eV": -5.12, "lower_mark_eV": -6.9, "upper_mark_eV": -2.8}, "O 2p": {"electrons_per_atom": 5.0, "centre_eV": -3.02, "lower_mark_eV": -6.7, "upper_mark_eV": -0.9}}, "shares_within_0.3_eV_of_the_valence_band_top_percent": {"O 2p": 79, "Fe 3d": 12, "Pb 6s": 6, "the rest": 2}, "shares_within_0.3_eV_of_the_conduction_band_bottom_percent": {"Fe 3d": 92, "O 2p": 6, "the rest": 1}, "shares_of_the_highest_filled_state_percent": {"O 2p": 78, "Pb 6s": 13, "Fe 3d": 8, "the rest": 2}, "shares_of_the_lowest_empty_state_percent": {"Fe 3d": 94, "O 2p": 3, "As 4s": 1, "Pb 6p": 1, "As 4p": 1, "the rest": 1}}, "ground_state": {"method": "r²SCAN+U", "program": "our DFT code", "energy_above_hull_meV_per_atom": 6, "magnetic_order": "antiferromagnetic"}, "run_times": {"this_property": ["Our DFT code, r²SCAN+U single point with density of states (34 atoms, 48 k-points, 504-point k-mesh for the density of states, spin-polarised): 88 s on 16 vCPUs (AMD EPYC)."]}}